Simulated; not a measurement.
{"formula": "Cr4Al13Si4", "space_group": "F-43m", "property": "surface energy and work function", "of": {"face": "(1 0 0)", "terminations": ["5 Al, with Al at 0.63 Å beneath it as cut", "Al, with 2 Si at 0.75 Å beneath it as cut"]}, "method": {"name": "r²SCAN on a slab", "program": "dft", "known_error": "In our r²SCAN tests on four faces of Fe and Ni, work functions were 0.25 to 1.0 eV too low, and Fe's mean surface energy matched measurement; other magnets' are untested."}, "notes": ["Those differ slightly, which adds to the error of any difference between the runs, and can by itself fail a check.", "The surface stress is rough: in our test on one face of a metal, it went from 0.8 to 1.9 N/m with the mesh and the thickness.", "The moments are sizes, for each element's outermost atoms, however deep those lie. Each is within a sphere whose radius is about 0.4 of its atom's shortest bond, so a change in that bond at the face changes the value by that alone.", "The slab's two sides differ, so its energy and stress are their means, and any pair of numbers is in the order of the terminations.", "The slab is bare and stoichiometric. A learned potential (PET-OMat) chose its cut and starting positions, from which r²SCAN relaxed it, with its middle held. A reconstruction may have been missed, and no other thickness was tried.", "The remaining notes are on the crystal's structure and ground state.", "r²SCAN puts the magnetic metals Cr, Fe and Co too low in energy beside many of their compounds, so one that has been made can seem unstable, most of all where that element is among its competing phases.", "r²SCAN can give a metal moments that are too large, or that the real one lacks, and can choose the wrong order."], "caution": "Some of these results are doubtful; see the notes after them.", "values": {"mean_surface_energy_J_per_m2": 1.72, "work_function_eV": [4.24, 4.4], "mean_tensile_surface_stress_averaged_over_directions_N_per_m": 1.2, "outer_atoms_move_out_from_slab_middle_A": [{"Al": {"least": -0.08, "greatest": 0.27}}, {"Al": -0.72}], "moment_within_spheres_of_topmost_atoms_μB": [{"Cr": 1.06}, {"Cr": 2.55}], "their_moment_within_spheres_in_the_crystal_μB": [{"Cr": 0.55}, {"Cr": 0.55}]}, "structure": {"cell": {"a": 10.839}, "sites": [["Cr", "16e", 0.342, 0.342, 0.342], ["Al", "4a", 0, 0, 0], ["Al", "24f", 0.3095, 0, 0], ["Al", "24g", 0.5584, 0.25, 0.25], ["Si", "16e", 0.1275, 0.1275, 0.1275]], "relaxed_in": "r²SCAN", "starting_structure": "a calculated one from the Materials Project", "slab": {"atoms": 42, "thickness_A": 10.8, "surface_cell": {"a": 7.66, "b": 7.66, "gamma": 90.0}}}, "ground_state": {"method": "r²SCAN", "program": "dft", "energy_above_hull_meV_per_atom": 29, "magnetic_order": "ferromagnetic"}, "notes_on_the_results": {"notes": ["The slab was started in the crystal's magnetic order, and no other was tried, but the spins of some Cr atoms near a face turned over.", "The cut breaks 20.4 Al–Al (2.86 to 2.92 Å), 17.0 Al–Si (2.39 to 2.78 Å) and 13.6 Cr–Al (2.45 to 2.74 Å) bonds per nm², for the two new faces together.", "Another cut of this face, which the learned potential puts about as low or lower, wasn't calculated to the end or failed a check."]}, "run_times": {"this_property": ["The learned potential PET-OMat, first guess at the structure, which DFT may not use (21 atoms): 7 s on 4 vCPUs (Intel Xeon).", "The learned potential PET-OMat, screening and relaxations of candidate slabs, 4 runs: from 51 s (at most 96 atoms, 1 face) to 4.0 min (at most 96 atoms, 4 faces) on 16 vCPUs (AMD EPYC), summing to 9.6 min.", "r²SCAN relaxation in a fixed cell, 4 runs (spin-polarised, cell with vacuum): from 7.9 min (42 atoms, 25 k-points, 5 steps) to 40 min (63 atoms, 20 k-points, 7 steps) on 16 vCPUs (AMD EPYC), summing to 82 min.", "r²SCAN relaxation in a fixed cell, 2 runs (spin-polarised, cell with vacuum): 31 min (63 atoms, 20 k-points, 4 steps) and 2.0 h (84 atoms, 15 k-points, 7 steps) on 32 vCPUs (AMD EPYC).", "r²SCAN single point, 9 runs (spin-polarised): from 76 s (21 atoms, 704 k-points) to 7.6 min (84 atoms, 40 k-points, cell with vacuum) on 16 vCPUs (AMD EPYC), summing to 26 min.", "r²SCAN relaxation in a fixed cell, with its SCF unconverged, 2 runs (spin-polarised, cell with vacuum): 28 min (63 atoms, 20 k-points) and 46 min (84 atoms, 15 k-points) on 16 vCPUs (AMD EPYC).", "r²SCAN single point (42 atoms, 440 k-points, spin-polarised): 63 min on 16 vCPUs (AMD EPYC).", "Together these used 150 vCPU-hours.", "These runs were for 6 cuts of its faces together."]}}